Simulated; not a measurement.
{"material": "amorphous Ga₀.₈Si₀.₂O₀.₉₇N₀.₄₂ on 4H-SiC", "family": "amorphous insulators on GaN and silicon carbide", "design": {"channel": "4H-SiC", "host": "Ga", "guest": "Si", "share": 0.2, "nitrogen": 0.3}, "what": "one periodic stack of amorphous Ga₀.₈Si₀.₂O₀.₉₇N₀.₄₂ and 4H-SiC(0001), with two interfaces", "formula": "Ga40C120H24N24O56Si130", "method": "Quenched from the melt with the learned potential PET-MAD, and partly relaxed in r²SCAN with the channel's inner planes held. The barriers use this stack's line-up, HSE06 edges for the channel, and dielectric-dependent PBE0 edges for the vibrating glass. The channel is two mirrored halves, whose backs are capped with hydrogen and face each other across a gap.", "check_against_measurements": {"summary": "Barriers for holes were compared with 18 photoemission values from three groups, mostly of simple oxides on GaN. A change of insulator within one group's values was 0.63 eV off, against 1.03 eV for predicting no change, but among the metal oxides alone it was hardly better than predicting no change. Barriers for electrons failed the same check (1.6 eV off, no better than no change), and oxynitrides, the interface's own dipole and the other properties are unchecked.", "properties": {"barrier for holes": {"bar": "missed, with an error in a change of 0.63 eV, where 0.5 was allowed and predicting no change gives 1.03", "least_change_taken_as_resolved": "0.65 eV"}}, "failed": {"barrier for electrons": "an error in a change of 1.63 eV, against a bar of 0.50 and 1.60 for predicting no change"}}, "known_limit": "Against 12 measured cases on GaN and SiC, ten of this method's conduction edges were within about 0.8 eV, as often high as low. MgO's was about 3 eV too low, and that of an oxide of Al and Ti 1.5 eV too high. So a change in the barrier for electrons between insulators was no better than predicting none.", "caveats": ["By our own rule, a cell is partly crystallised if its cations' strongest Bragg peak is over half a perfect crystal's. Glassy ones have 0.15 to 0.4 of it, and some lie between.", "The hybrid's gaps of these glasses can miss those of real films by about 2 eV either way. Silica's is 9.9 eV against a measured 8.9 (Afanas'ev and Stesmans, 2000), and MgO's barriers on GaN are 2.3 eV for holes and 0.1 for electrons, against a measured 1.2 and 2.8 (Supardan and colleagues, 2019)."], "quench_ps": 14.7, "partly_crystallised": false, "strongest_bragg_peak_of_the_cations": 0.245, "barriers_ev": {"electrons": -1.051, "holes": 1.918}, "r2scan_gap_at_one_k_point_ev": 1.904, "largest_force_left_ev_angstrom": 0.074, "structure_from_learned_potential": {"lattice_angstrom": [[9.228, 5.328, 0.0], [-9.228, 5.328, 0.0], [0.0, 0.0, 45.634]], "sites_fractional": [["Si", 0.9985, 0.5043, 0.6023], ["Si", 0.1652, 0.8351, 0.6008], ["Si", 0.0, 0.0035, 0.6012], ["Si", 0.1645, 0.3347, 0.6019], ["Si", 0.3335, 0.6684, 0.6002], ["Si", 0.3281, 0.1619, 0.6003], ["Si", 0.4988, 0.497, 0.5998], ["Si", 0.6614, 0.8333, 0.5995], ["Si", 0.4952, 0.995, 0.6008], ["Si", 0.6626, 0.3316, 0.5987], ["Si", 0.8304, 0.6725, 0.6009], ["Si", 0.8342, 0.1684, 0.6008], ["C", 0.1658, 0.6685, 0.5869], ["C", 0.3305, 0.9981, 0.5864], ["C", 0.1648, 0.1689, 0.587], ["C", 0.3323, 0.4995, 0.5876], ["C", 0.4969, 0.8322, 0.5856], ["C", 0.4964, 0.3304, 0.5857], ["C", 0.6636, 0.6662, 0.5867], ["C", 0.8322, 0.0008, 0.5871], ["C", 0.6653, 0.1656, 0.5871], ["C", 0.8304, 0.5027, 0.5881], ["C", 0.9985, 0.8355, 0.5871], ["C", 0.9994, 0.3365, 0.5875], ["Si", 0.1666, 0.6672, 0.5457], ["Si", 0.3326, 0.9992, 0.5454], ["Si", 0.1661, 0.1672, 0.5457], ["Si", 0.3328, 0.4996, 0.5457], ["Si", 0.499, 0.833, 0.545], ["Si", 0.4991, 0.3325, 0.5449], ["Si", 0.6662, 0.6664, 0.5453], ["Si", 0.8335, 0.0005, 0.5456], ["Si", 0.6664, 0.1662, 0.5455], ["Si", 0.8333, 0.5008, 0.5458], ["Si", 0.9999, 0.8339, 0.5456], ["Si", 0.0001, 0.3341, 0.5459], ["C", 0.1667, 0.5, 0.5317], ["C", 0.3333, 0.8333, 0.5317], ["C", 0.1667, 1.0, 0.5317], ["C", 0.3333, 0.3333, 0.5317], ["C", 0.5, 0.6667, 0.5317], ["C", 0.5, 0.1667, 0.5317], ["C", 0.6667, 0.5, 0.5317], ["C", 0.8333, 0.8333, 0.5317], ["C", 0.6667, 1.0, 0.5317], ["C", 0.8333, 0.3333, 0.5317], ["C", 0.0, 0.6667, 0.5317], ["C", 0.0, 0.1667, 0.5317], ["Si", 0.1667, 0.5, 0.4902], ["Si", 0.3333, 0.8333, 0.4902], ["Si", 0.1667, 1.0, 0.4902], ["Si", 0.3333, 0.3333, 0.4902], ["Si", 0.5, 0.6667, 0.4902], ["Si", 0.5, 0.1667, 0.4902], ["Si", 0.6667, 0.5, 0.4902], ["Si", 0.8333, 0.8333, 0.4902], ["Si", 0.6667, 1.0, 0.4902], ["Si", 0.8333, 0.3333, 0.4902], ["Si", 0.0, 0.6667, 0.4902], ["Si", 0.0, 0.1667, 0.4902], ["C", 0.1667, 0.6667, 0.4764], ["C", 0.3333, 0.0, 0.4764], ["C", 0.1667, 0.1667, 0.4764], ["C", 0.3333, 0.5, 0.4764], ["C", 0.5, 0.8333, 0.4764], ["C", 0.5, 0.3333, 0.4764], ["C", 0.6667, 0.6667, 0.4764], ["C", 0.8333, 0.0, 0.4764], ["C", 0.6667, 0.1667, 0.4764], ["C", 0.8333, 0.5, 0.4764], ["C", 0.0, 0.8333, 0.4764], ["C", 0.0, 0.3333, 0.4764], ["Si", 0.1667, 0.6667, 0.435], ["Si", 0.3333, 0.0, 0.435], ["Si", 0.1667, 0.1667, 0.435], ["Si", 0.3333, 0.5, 0.435], ["Si", 0.5, 0.8333, 0.435], ["Si", 0.5, 0.3333, 0.435], ["Si", 0.6667, 0.6667, 0.435], ["Si", 0.8333, 0.0, 0.435], ["Si", 0.6667, 0.1667, 0.435], ["Si", 0.8333, 0.5, 0.435], ["Si", 0.0, 0.8333, 0.435], ["Si", 0.0, 0.3333, 0.435], ["C", 1.0, 0.5, 0.4213], ["C", 0.1667, 0.8333, 0.4213], ["C", 0.0, 0.0, 0.4213], ["C", 0.1667, 0.3333, 0.4213], ["C", 0.3333, 0.6667, 0.4213], ["C", 0.3333, 0.1667, 0.4213], ["C", 0.5, 0.5, 0.4213], ["C", 0.6667, 0.8333, 0.4213], ["C", 0.5, 1.0, 0.4213], ["C", 0.6667, 0.3333, 0.4213], ["C", 0.8333, 0.6667, 0.4213], ["C", 0.8333, 0.1667, 0.4213], ["Si", 1.0, 0.5, 0.3798], ["Si", 0.1667, 0.8333, 0.3798], ["Si", 0.0, 0.0, 0.3798], ["Si", 0.1667, 0.3333, 0.3798], ["Si", 0.3333, 0.6667, 0.3798], ["Si", 0.3333, 0.1667, 0.3798], ["Si", 0.5, 0.5, 0.3798], ["Si", 0.6667, 0.8333, 0.3798], ["Si", 0.5, 1.0, 0.3798], ["Si", 0.6667, 0.3333, 0.3798], ["Si", 0.8333, 0.6667, 0.3798], ["Si", 0.8333, 0.1667, 0.3798], ["C", 0.1667, 0.6667, 0.366], ["C", 0.3333, 0.0, 0.366], ["C", 0.1667, 0.1667, 0.366], ["C", 0.3333, 0.5, 0.366], ["C", 0.5, 0.8333, 0.366], ["C", 0.5, 0.3333, 0.366], ["C", 0.6667, 0.6667, 0.366], ["C", 0.8333, 0.0, 0.366], ["C", 0.6667, 0.1667, 0.366], ["C", 0.8333, 0.5, 0.366], ["C", 0.0, 0.8333, 0.366], ["C", 0.0, 0.3333, 0.366], ["H", 0.1667, 0.6667, 0.3426], ["H", 0.3333, 0.0, 0.3426], ["H", 0.1667, 0.1667, 0.3426], ["H", 0.3333, 0.5, 0.3426], ["H", 0.5, 0.8333, 0.3426], ["H", 0.5, 0.3333, 0.3426], ["H", 0.6667, 0.6667, 0.3426], ["H", 0.8333, 0.0, 0.3426], ["H", 0.6667, 0.1667, 0.3426], ["H", 0.8333, 0.5, 0.3426], ["H", 0.0, 0.8333, 0.3426], ["H", 0.0, 0.3333, 0.3426], ["Si", 0.0058, 0.5021, 0.0006], ["Si", 0.1721, 0.8393, 0.9988], ["Si", 0.9978, 0.9992, 0.9979], ["Si", 0.162, 0.3313, 0.9972], ["Si", 0.343, 0.6763, 0.9998], ["Si", 0.3318, 0.1723, 0.9989], ["Si", 0.5009, 0.5046, 0.9993], ["Si", 0.6702, 0.8411, 0.0008], ["Si", 0.5059, 0.0137, 0.0023], ["Si", 0.6736, 0.3408, 0.9994], ["Si", 0.8386, 0.6685, 0.9985], ["Si", 0.8313, 0.1681, 0.0021], ["C", 0.1719, 0.6721, 0.0131], ["C", 0.3339, 0.0061, 0.0135], ["C", 0.1658, 0.1688, 0.0127], ["C", 0.3322, 0.5014, 0.0123], ["C", 0.5046, 0.8424, 0.0147], ["C", 0.5024, 0.3372, 0.0123], ["C", 0.6695, 0.6703, 0.0127], ["C", 0.8359, 0.003, 0.0145], ["C", 0.6702, 0.1758, 0.0155], ["C", 0.8382, 0.5036, 0.0138], ["C", 0.0033, 0.8356, 0.0127], ["C", 0.0014, 0.3349, 0.0139], ["Si", 0.1675, 0.6678, 0.0548], ["Si", 0.3325, 0.0008, 0.0551], ["Si", 0.1663, 0.167, 0.0544], ["Si", 0.3325, 0.4996, 0.0544], ["Si", 0.5007, 0.8347, 0.0555], ["Si", 0.5003, 0.3338, 0.0546], ["Si", 0.6673, 0.6672, 0.0546], ["Si", 0.8341, 0.0002, 0.0553], ["Si", 0.6674, 0.1686, 0.056], ["Si", 0.8342, 0.5006, 0.0551], ["Si", 0.0007, 0.8337, 0.0544], ["Si", 0.0008, 0.3336, 0.0551], ["C", 0.1667, 0.5, 0.0689], ["C", 0.3333, 0.8333, 0.0689], ["C", 0.1667, 1.0, 0.0689], ["C", 0.3333, 0.3333, 0.0689], ["C", 0.5, 0.6667, 0.0689], ["C", 0.5, 0.1667, 0.0689], ["C", 0.6667, 0.5, 0.0689], ["C", 0.8333, 0.8333, 0.0689], ["C", 0.6667, 1.0, 0.0689], ["C", 0.8333, 0.3333, 0.0689], ["C", 0.0, 0.6667, 0.0689], ["C", 0.0, 0.1667, 0.0689], ["Si", 0.1667, 0.5, 0.1104], ["Si", 0.3333, 0.8333, 0.1104], ["Si", 0.1667, 1.0, 0.1104], ["Si", 0.3333, 0.3333, 0.1104], ["Si", 0.5, 0.6667, 0.1104], ["Si", 0.5, 0.1667, 0.1104], ["Si", 0.6667, 0.5, 0.1104], ["Si", 0.8333, 0.8333, 0.1104], ["Si", 0.6667, 1.0, 0.1104], ["Si", 0.8333, 0.3333, 0.1104], ["Si", 0.0, 0.6667, 0.1104], ["Si", 0.0, 0.1667, 0.1104], ["C", 0.1667, 0.6667, 0.1242], ["C", 0.3333, 0.0, 0.1242], ["C", 0.1667, 0.1667, 0.1242], ["C", 0.3333, 0.5, 0.1242], ["C", 0.5, 0.8333, 0.1242], ["C", 0.5, 0.3333, 0.1242], ["C", 0.6667, 0.6667, 0.1242], ["C", 0.8333, 0.0, 0.1242], ["C", 0.6667, 0.1667, 0.1242], ["C", 0.8333, 0.5, 0.1242], ["C", 0.0, 0.8333, 0.1242], ["C", 0.0, 0.3333, 0.1242], ["Si", 0.1667, 0.6667, 0.1655], ["Si", 0.3333, 0.0, 0.1655], ["Si", 0.1667, 0.1667, 0.1655], ["Si", 0.3333, 0.5, 0.1655], ["Si", 0.5, 0.8333, 0.1655], ["Si", 0.5, 0.3333, 0.1655], ["Si", 0.6667, 0.6667, 0.1655], ["Si", 0.8333, 0.0, 0.1655], ["Si", 0.6667, 0.1667, 0.1655], ["Si", 0.8333, 0.5, 0.1655], ["Si", 0.0, 0.8333, 0.1655], ["Si", 0.0, 0.3333, 0.1655], ["C", 1.0, 0.5, 0.1792], ["C", 0.1667, 0.8333, 0.1792], ["C", 0.0, 0.0, 0.1792], ["C", 0.1667, 0.3333, 0.1792], ["C", 0.3333, 0.6667, 0.1792], ["C", 0.3333, 0.1667, 0.1792], ["C", 0.5, 0.5, 0.1792], ["C", 0.6667, 0.8333, 0.1792], ["C", 0.5, 1.0, 0.1792], ["C", 0.6667, 0.3333, 0.1792], ["C", 0.8333, 0.6667, 0.1792], ["C", 0.8333, 0.1667, 0.1792], ["Si", 1.0, 0.5, 0.2207], ["Si", 0.1667, 0.8333, 0.2207], ["Si", 0.0, 0.0, 0.2207], ["Si", 0.1667, 0.3333, 0.2207], ["Si", 0.3333, 0.6667, 0.2207], ["Si", 0.3333, 0.1667, 0.2207], ["Si", 0.5, 0.5, 0.2207], ["Si", 0.6667, 0.8333, 0.2207], ["Si", 0.5, 1.0, 0.2207], ["Si", 0.6667, 0.3333, 0.2207], ["Si", 0.8333, 0.6667, 0.2207], ["Si", 0.8333, 0.1667, 0.2207], ["C", 0.1667, 0.6667, 0.2345], ["C", 0.3333, 0.0, 0.2345], ["C", 0.1667, 0.1667, 0.2345], ["C", 0.3333, 0.5, 0.2345], ["C", 0.5, 0.8333, 0.2345], ["C", 0.5, 0.3333, 0.2345], ["C", 0.6667, 0.6667, 0.2345], ["C", 0.8333, 0.0, 0.2345], ["C", 0.6667, 0.1667, 0.2345], ["C", 0.8333, 0.5, 0.2345], ["C", 0.0, 0.8333, 0.2345], ["C", 0.0, 0.3333, 0.2345], ["H", 0.1667, 0.6667, 0.258], ["H", 0.3333, 0.0, 0.258], ["H", 0.1667, 0.1667, 0.258], ["H", 0.3333, 0.5, 0.258], ["H", 0.5, 0.8333, 0.258], ["H", 0.5, 0.3333, 0.258], ["H", 0.6667, 0.6667, 0.258], ["H", 0.8333, 0.0, 0.258], ["H", 0.6667, 0.1667, 0.258], ["H", 0.8333, 0.5, 0.258], ["H", 0.0, 0.8333, 0.258], ["H", 0.0, 0.3333, 0.258], ["N", 0.0041, 0.521, 0.6393], ["Si", 0.5186, 0.7978, 0.9434], ["N", 0.3351, 0.1653, 0.6377], ["Ga", 0.4568, 0.8201, 0.7345], ["O", 0.5395, 0.6933, 0.9196], ["O", 0.8222, 0.4902, 0.6825], ["O", 0.8959, 0.8614, 0.752], ["O", 0.3431, 0.9827, 0.6875], ["Ga", 0.7515, 0.3201, 0.8174], ["O", 0.5002, 0.3301, 0.684], ["O", 0.1181, 0.144, 0.9085], ["O", 0.7033, 0.2952, 0.7514], ["Ga", 0.4855, 0.3471, 0.8253], ["O", 0.6561, 0.1996, 0.8971], ["Ga", 0.2888, 0.2341, 0.9247], ["Si", 0.0458, 0.2095, 0.781], ["O", 0.1561, 0.3414, 0.6384], ["Si", 0.2758, 0.1377, 0.7637], ["N", 0.5613, 0.7495, 0.7523], ["O", 0.8747, 0.4874, 0.9174], ["O", 0.9354, 0.4701, 0.8028], ["N", 0.7099, 0.9846, 0.8605], ["O", 0.6022, 0.4813, 0.7369], ["O", 0.4967, 0.503, 0.9633], ["O", 0.6855, 0.6425, 0.8531], ["Ga", 0.8117, 0.6264, 0.8262], ["N", 0.6445, 0.5022, 0.9168], ["Ga", 0.037, 0.484, 0.8382], ["O", 0.0301, 0.5082, 0.9645], ["O", 0.6363, 0.314, 0.6361], ["O", 0.8981, 0.064, 0.7909], ["Ga", 0.8942, 0.8401, 0.7098], ["O", 0.6938, 0.36, 0.963], ["O", 0.3639, 0.4321, 0.9108], ["O", 0.1667, 0.1407, 0.686], ["N", 0.6871, 0.1796, 0.694], ["N", 0.4995, 0.9876, 0.6376], ["Ga", 0.1994, 0.0002, 0.6648], ["Ga", 0.6772, 0.5027, 0.6985], ["N", 0.1814, 0.9608, 0.7727], ["Ga", 0.9992, 0.1375, 0.9383], ["O", 0.5057, 0.4708, 0.6358], ["O", 0.1542, 0.1842, 0.7594], ["Ga", 0.4872, 0.1159, 0.7105], ["Si", 0.2429, 0.4246, 0.8268], ["Si", 0.7682, 0.5052, 0.941], ["O", 0.8327, 0.1713, 0.6372], ["Ga", 0.2937, 0.5511, 0.8888], ["O", 0.1739, 0.4187, 0.8594], ["Ga", 0.0129, 0.1528, 0.6655], ["Si", 0.0011, 0.8234, 0.7739], ["N", 0.6734, 0.4447, 0.8066], ["Ga", 0.9736, 0.6628, 0.6588], ["O", 0.9961, 0.6831, 0.7592], ["Ga", 0.8722, 0.3612, 0.6981], ["O", 0.0243, 0.8015, 0.9045], ["O", 0.4303, 0.0066, 0.8658], ["Ga", 0.3178, 0.2896, 0.705], ["Ga", 0.6761, 0.4866, 0.8777], ["O", 0.5198, 0.0566, 0.9672], ["O", 0.2178, 0.5512, 0.8123], ["Ga", 0.8131, 0.172, 0.8785], ["O", 0.142, 0.3118, 0.9614], ["Ga", 0.3044, 0.8856, 0.775], ["Si", 0.517, 0.5363, 0.9286], ["Ga", 0.0251, 0.65, 0.8883], ["O", 0.4057, 0.461, 0.8256], ["Ga", 0.1623, 0.5155, 0.656], ["O", 0.8327, 0.6916, 0.6376], ["O", 0.0343, 0.3322, 0.7616], ["Ga", 0.5203, 0.9106, 0.8811], ["Ga", 0.3848, 0.8407, 0.6649], ["N", 0.9828, 0.984, 0.961], ["Ga", 0.6028, 0.3816, 0.7685], ["O", 0.0242, 0.3175, 0.688], ["O", 0.33, 0.1685, 0.9622], ["N", 0.0378, 0.8056, 0.6914], ["N", 0.3289, 0.4608, 0.716], ["Si", 0.6633, 0.1323, 0.7629], ["Ga", 0.7501, 0.798, 0.6617], ["N", 0.1849, 0.8455, 0.9591], ["O", 0.4923, 0.0235, 0.7492], ["Ga", 0.5256, 0.6062, 0.7258], ["O", 0.3936, 0.1389, 0.9116], ["O", 0.2678, 0.7613, 0.7432], ["Ga", 0.7381, 0.0309, 0.8199], ["O", 0.9301, 0.7885, 0.806], ["N", 0.6784, 0.1411, 0.7992], ["N", 0.891, 0.2085, 0.9161], ["O", 0.8603, 0.5506, 0.8598], ["O", 0.3668, 0.1805, 0.7319], ["Ga", 0.7385, 0.8779, 0.77], ["Ga", 0.6194, 0.7675, 0.848], ["Ga", 0.3106, 0.7356, 0.8342], ["O", 0.6569, 0.8501, 0.9652], ["O", 0.2283, 0.6752, 0.6841], ["N", 0.8569, 0.9775, 0.6871], ["O", 0.1327, 0.2714, 0.8115], ["Ga", 0.9898, 0.4045, 0.9275], ["O", 0.67, 0.8378, 0.8093], ["Ga", 0.9765, 0.4938, 0.7643], ["O", 0.8176, 0.1624, 0.967], ["Ga", 0.6585, 0.1473, 0.6526], ["Si", 0.484, 0.3155, 0.6477], ["N", 0.3625, 0.6992, 0.9626], ["Ga", 0.1934, 0.6772, 0.9458], ["Ga", 0.9966, 0.8338, 0.9423], ["N", 0.1501, 0.5761, 0.9091], ["O", 0.6476, 0.823, 0.6346], ["O", 0.5237, 0.8734, 0.6966], ["N", 0.6915, 0.6826, 0.6964], ["Ga", 0.69, 0.1179, 0.9355], ["O", 0.8704, 0.3035, 0.8471], ["N", 0.849, 0.6585, 0.9613], ["Ga", 0.7206, 0.0185, 0.7038], ["O", 0.1295, 0.6731, 0.8516], ["O", 0.1597, 0.8411, 0.6372], ["Ga", 0.1181, 0.707, 0.7142], ["O", 0.4128, 0.2427, 0.7859], ["Si", 0.4978, 0.1604, 0.8823], ["Ga", 0.1411, 0.4195, 0.7238], ["O", 0.3883, 0.868, 0.8062], ["N", 0.5324, 0.3047, 0.8612], ["O", 0.0086, 0.0139, 0.6371], ["N", 0.5281, 0.9337, 0.922], ["N", 0.4295, 0.7173, 0.8637], ["O", 0.334, 0.666, 0.6363], ["N", 0.0175, 0.5018, 0.7245], ["Ga", 0.3593, 0.0135, 0.9442], ["O", 0.7448, 0.0566, 0.7454]]}, "structure_after_r2scan": {"lattice_angstrom": [[9.228, 5.328, 0.0], [-9.228, 5.328, 0.0], [0.0, 0.0, 45.634]], "sites_fractional": [["Si", 0.9986, 0.5011, 0.6019], ["Si", 0.165, 0.8329, 0.6007], ["Si", 0.9999, 0.0022, 0.6012], ["Si", 0.1659, 0.3347, 0.602], ["Si", 0.3353, 0.668, 0.5992], ["Si", 0.3284, 0.1607, 0.5995], ["Si", 0.4992, 0.4955, 0.5998], ["Si", 0.6623, 0.8307, 0.6002], ["Si", 0.4951, 0.9927, 0.6009], ["Si", 0.6631, 0.3293, 0.5987], ["Si", 0.8307, 0.6689, 0.601], ["Si", 0.8337, 0.1663, 0.6011], ["C", 0.1659, 0.6667, 0.5868], ["C", 0.3306, 0.9964, 0.5863], ["C", 0.1649, 0.1679, 0.5871], ["C", 0.3336, 0.4988, 0.5873], ["C", 0.4991, 0.8317, 0.5856], ["C", 0.4974, 0.3296, 0.5857], ["C", 0.6644, 0.6644, 0.587], ["C", 0.8318, 0.9988, 0.5875], ["C", 0.6651, 0.1638, 0.5871], ["C", 0.8306, 0.5003, 0.588], ["C", 0.9981, 0.8335, 0.5874], ["C", 0.9993, 0.3339, 0.5876], ["Si", 0.1666, 0.6669, 0.5455], ["Si", 0.3326, 0.9988, 0.5453], ["Si", 0.166, 0.1671, 0.5456], ["Si", 0.3332, 0.4994, 0.5456], ["Si", 0.4997, 0.8331, 0.5449], ["Si", 0.4993, 0.3324, 0.5448], ["Si", 0.6663, 0.6662, 0.5454], ["Si", 0.8333, 1.0, 0.5457], ["Si", 0.6663, 0.1658, 0.5455], ["Si", 0.8332, 0.5003, 0.5457], ["Si", 0.9997, 0.8335, 0.5457], ["Si", 0.0001, 0.3335, 0.5459], ["C", 0.1667, 0.5, 0.5317], ["C", 0.3333, 0.8333, 0.5317], ["C", 0.1667, 1.0, 0.5317], ["C", 0.3333, 0.3333, 0.5317], ["C", 0.5, 0.6667, 0.5317], ["C", 0.5, 0.1667, 0.5317], ["C", 0.6667, 0.5, 0.5317], ["C", 0.8333, 0.8333, 0.5317], ["C", 0.6667, 1.0, 0.5317], ["C", 0.8333, 0.3333, 0.5317], ["C", 0.0, 0.6667, 0.5317], ["C", 0.0, 0.1667, 0.5317], ["Si", 0.1667, 0.5, 0.4902], ["Si", 0.3333, 0.8333, 0.4902], ["Si", 0.1667, 1.0, 0.4902], ["Si", 0.3333, 0.3333, 0.4902], ["Si", 0.5, 0.6667, 0.4902], ["Si", 0.5, 0.1667, 0.4902], ["Si", 0.6667, 0.5, 0.4902], ["Si", 0.8333, 0.8333, 0.4902], ["Si", 0.6667, 1.0, 0.4902], ["Si", 0.8333, 0.3333, 0.4902], ["Si", 0.0, 0.6667, 0.4902], ["Si", 0.0, 0.1667, 0.4902], ["C", 0.1667, 0.6667, 0.4764], ["C", 0.3333, 0.0, 0.4764], ["C", 0.1667, 0.1667, 0.4764], ["C", 0.3333, 0.5, 0.4764], ["C", 0.5, 0.8333, 0.4764], ["C", 0.5, 0.3333, 0.4764], ["C", 0.6667, 0.6667, 0.4764], ["C", 0.8333, 0.0, 0.4764], ["C", 0.6667, 0.1667, 0.4764], ["C", 0.8333, 0.5, 0.4764], ["C", 0.0, 0.8333, 0.4764], ["C", 0.0, 0.3333, 0.4764], ["Si", 0.1667, 0.6667, 0.435], ["Si", 0.3333, 0.0, 0.435], ["Si", 0.1667, 0.1667, 0.435], ["Si", 0.3333, 0.5, 0.435], ["Si", 0.5, 0.8333, 0.435], ["Si", 0.5, 0.3333, 0.435], ["Si", 0.6667, 0.6667, 0.435], ["Si", 0.8333, 0.0, 0.435], ["Si", 0.6667, 0.1667, 0.435], ["Si", 0.8333, 0.5, 0.435], ["Si", 0.0, 0.8333, 0.435], ["Si", 0.0, 0.3333, 0.435], ["C", 1.0, 0.5, 0.4213], ["C", 0.1667, 0.8333, 0.4213], ["C", 0.0, 0.0, 0.4213], ["C", 0.1667, 0.3333, 0.4213], ["C", 0.3333, 0.6667, 0.4213], ["C", 0.3333, 0.1667, 0.4213], ["C", 0.5, 0.5, 0.4213], ["C", 0.6667, 0.8333, 0.4213], ["C", 0.5, 1.0, 0.4213], ["C", 0.6667, 0.3333, 0.4213], ["C", 0.8333, 0.6667, 0.4213], ["C", 0.8333, 0.1667, 0.4213], ["Si", 1.0, 0.5, 0.3798], ["Si", 0.1667, 0.8333, 0.3798], ["Si", 0.0, 0.0, 0.3798], ["Si", 0.1667, 0.3333, 0.3798], ["Si", 0.3333, 0.6667, 0.3798], ["Si", 0.3333, 0.1667, 0.3798], ["Si", 0.5, 0.5, 0.3798], ["Si", 0.6667, 0.8333, 0.3798], ["Si", 0.5, 1.0, 0.3798], ["Si", 0.6667, 0.3333, 0.3798], ["Si", 0.8333, 0.6667, 0.3798], ["Si", 0.8333, 0.1667, 0.3798], ["C", 0.1667, 0.6667, 0.366], ["C", 0.3333, 0.0, 0.366], ["C", 0.1667, 0.1667, 0.366], ["C", 0.3333, 0.5, 0.366], ["C", 0.5, 0.8333, 0.366], ["C", 0.5, 0.3333, 0.366], ["C", 0.6667, 0.6667, 0.366], ["C", 0.8333, 0.0, 0.366], ["C", 0.6667, 0.1667, 0.366], ["C", 0.8333, 0.5, 0.366], ["C", 0.0, 0.8333, 0.366], ["C", 0.0, 0.3333, 0.366], ["H", 0.1667, 0.6667, 0.3426], ["H", 0.3333, 0.0, 0.3426], ["H", 0.1667, 0.1667, 0.3426], ["H", 0.3333, 0.5, 0.3426], ["H", 0.5, 0.8333, 0.3426], ["H", 0.5, 0.3333, 0.3426], ["H", 0.6667, 0.6667, 0.3426], ["H", 0.8333, 0.0, 0.3426], ["H", 0.6667, 0.1667, 0.3426], ["H", 0.8333, 0.5, 0.3426], ["H", 0.0, 0.8333, 0.3426], ["H", 0.0, 0.3333, 0.3426], ["Si", 0.0045, 0.4988, 0.0015], ["Si", 0.1705, 0.8338, 0.9993], ["Si", 0.9967, 0.9939, 0.9979], ["Si", 0.1585, 0.3269, 0.9972], ["Si", 0.3417, 0.6712, 0.0002], ["Si", 0.3317, 0.169, 0.9991], ["Si", 0.4995, 0.4999, 0.9999], ["Si", 0.669, 0.8371, 0.0012], ["Si", 0.5054, 0.0086, 0.0024], ["Si", 0.6715, 0.3363, 0.0005], ["Si", 0.8364, 0.6633, 0.9987], ["Si", 0.8304, 0.167, 0.002], ["C", 0.1714, 0.6686, 0.0136], ["C", 0.3334, 0.0025, 0.0134], ["C", 0.1647, 0.1652, 0.0123], ["C", 0.3307, 0.4969, 0.0123], ["C", 0.5036, 0.8385, 0.0149], ["C", 0.5009, 0.3337, 0.0128], ["C", 0.6683, 0.667, 0.0127], ["C", 0.8354, 0.0011, 0.014], ["C", 0.6683, 0.1714, 0.0157], ["C", 0.8369, 0.5001, 0.0143], ["C", 0.0018, 0.8312, 0.0128], ["C", 0.0001, 0.3318, 0.0144], ["Si", 0.1675, 0.6673, 0.0551], ["Si", 0.3326, 0.0003, 0.0551], ["Si", 0.1661, 0.1665, 0.0543], ["Si", 0.332, 0.4986, 0.0544], ["Si", 0.5005, 0.8342, 0.0556], ["Si", 0.4998, 0.3331, 0.0548], ["Si", 0.6672, 0.6666, 0.0547], ["Si", 0.8341, 0.0001, 0.0551], ["Si", 0.6671, 0.1679, 0.0561], ["Si", 0.8339, 0.4999, 0.0553], ["Si", 0.0003, 0.8329, 0.0545], ["Si", 0.0004, 0.3329, 0.0553], ["C", 0.1667, 0.5, 0.0689], ["C", 0.3333, 0.8333, 0.0689], ["C", 0.1667, 1.0, 0.0689], ["C", 0.3333, 0.3333, 0.0689], ["C", 0.5, 0.6667, 0.0689], ["C", 0.5, 0.1667, 0.0689], ["C", 0.6667, 0.5, 0.0689], ["C", 0.8333, 0.8333, 0.0689], ["C", 0.6667, 1.0, 0.0689], ["C", 0.8333, 0.3333, 0.0689], ["C", 0.0, 0.6667, 0.0689], ["C", 0.0, 0.1667, 0.0689], ["Si", 0.1667, 0.5, 0.1104], ["Si", 0.3333, 0.8333, 0.1104], ["Si", 0.1667, 1.0, 0.1104], ["Si", 0.3333, 0.3333, 0.1104], ["Si", 0.5, 0.6667, 0.1104], ["Si", 0.5, 0.1667, 0.1104], ["Si", 0.6667, 0.5, 0.1104], ["Si", 0.8333, 0.8333, 0.1104], ["Si", 0.6667, 1.0, 0.1104], ["Si", 0.8333, 0.3333, 0.1104], ["Si", 0.0, 0.6667, 0.1104], ["Si", 0.0, 0.1667, 0.1104], ["C", 0.1667, 0.6667, 0.1242], ["C", 0.3333, 0.0, 0.1242], ["C", 0.1667, 0.1667, 0.1242], ["C", 0.3333, 0.5, 0.1242], ["C", 0.5, 0.8333, 0.1242], ["C", 0.5, 0.3333, 0.1242], ["C", 0.6667, 0.6667, 0.1242], ["C", 0.8333, 0.0, 0.1242], ["C", 0.6667, 0.1667, 0.1242], ["C", 0.8333, 0.5, 0.1242], ["C", 0.0, 0.8333, 0.1242], ["C", 0.0, 0.3333, 0.1242], ["Si", 0.1667, 0.6667, 0.1655], ["Si", 0.3333, 0.0, 0.1655], ["Si", 0.1667, 0.1667, 0.1655], ["Si", 0.3333, 0.5, 0.1655], ["Si", 0.5, 0.8333, 0.1655], ["Si", 0.5, 0.3333, 0.1655], ["Si", 0.6667, 0.6667, 0.1655], ["Si", 0.8333, 0.0, 0.1655], ["Si", 0.6667, 0.1667, 0.1655], ["Si", 0.8333, 0.5, 0.1655], ["Si", 0.0, 0.8333, 0.1655], ["Si", 0.0, 0.3333, 0.1655], ["C", 1.0, 0.5, 0.1792], ["C", 0.1667, 0.8333, 0.1792], ["C", 0.0, 0.0, 0.1792], ["C", 0.1667, 0.3333, 0.1792], ["C", 0.3333, 0.6667, 0.1792], ["C", 0.3333, 0.1667, 0.1792], ["C", 0.5, 0.5, 0.1792], ["C", 0.6667, 0.8333, 0.1792], ["C", 0.5, 1.0, 0.1792], ["C", 0.6667, 0.3333, 0.1792], ["C", 0.8333, 0.6667, 0.1792], ["C", 0.8333, 0.1667, 0.1792], ["Si", 1.0, 0.5, 0.2207], ["Si", 0.1667, 0.8333, 0.2207], ["Si", 0.0, 0.0, 0.2207], ["Si", 0.1667, 0.3333, 0.2207], ["Si", 0.3333, 0.6667, 0.2207], ["Si", 0.3333, 0.1667, 0.2207], ["Si", 0.5, 0.5, 0.2207], ["Si", 0.6667, 0.8333, 0.2207], ["Si", 0.5, 1.0, 0.2207], ["Si", 0.6667, 0.3333, 0.2207], ["Si", 0.8333, 0.6667, 0.2207], ["Si", 0.8333, 0.1667, 0.2207], ["C", 0.1667, 0.6667, 0.2345], ["C", 0.3333, 0.0, 0.2345], ["C", 0.1667, 0.1667, 0.2345], ["C", 0.3333, 0.5, 0.2345], ["C", 0.5, 0.8333, 0.2345], ["C", 0.5, 0.3333, 0.2345], ["C", 0.6667, 0.6667, 0.2345], ["C", 0.8333, 0.0, 0.2345], ["C", 0.6667, 0.1667, 0.2345], ["C", 0.8333, 0.5, 0.2345], ["C", 0.0, 0.8333, 0.2345], ["C", 0.0, 0.3333, 0.2345], ["H", 0.1667, 0.6667, 0.258], ["H", 0.3333, 0.0, 0.258], ["H", 0.1667, 0.1667, 0.258], ["H", 0.3333, 0.5, 0.258], ["H", 0.5, 0.8333, 0.258], ["H", 0.5, 0.3333, 0.258], ["H", 0.6667, 0.6667, 0.258], ["H", 0.8333, 0.0, 0.258], ["H", 0.6667, 0.1667, 0.258], ["H", 0.8333, 0.5, 0.258], ["H", 0.0, 0.8333, 0.258], ["H", 0.0, 0.3333, 0.258], ["N", 0.0049, 0.5135, 0.6391], ["Si", 0.518, 0.7843, 0.9437], ["N", 0.3381, 0.1645, 0.6371], ["Ga", 0.4509, 0.7876, 0.7341], ["O", 0.5384, 0.6777, 0.9203], ["O", 0.817, 0.4567, 0.6834], ["O", 0.8881, 0.8247, 0.7526], ["O", 0.3376, 0.9605, 0.6873], ["Ga", 0.7496, 0.2903, 0.8175], ["O", 0.4963, 0.3128, 0.6838], ["O", 0.1231, 0.1264, 0.9082], ["O", 0.6988, 0.2634, 0.752], ["Ga", 0.4801, 0.3174, 0.8258], ["O", 0.6568, 0.18, 0.8967], ["Ga", 0.2957, 0.2192, 0.9234], ["Si", 0.0427, 0.1793, 0.7818], ["O", 0.1666, 0.3483, 0.6383], ["Si", 0.2731, 0.1066, 0.7644], ["N", 0.5571, 0.7201, 0.7521], ["O", 0.8718, 0.4641, 0.9192], ["O", 0.9319, 0.4406, 0.8031], ["N", 0.7093, 0.959, 0.8608], ["O", 0.6019, 0.4528, 0.7382], ["O", 0.4952, 0.4931, 0.9639], ["O", 0.6788, 0.6135, 0.8533], ["Ga", 0.8058, 0.5954, 0.8269], ["N", 0.6436, 0.4863, 0.9174], ["Ga", 0.0325, 0.4573, 0.8387], ["O", 0.0309, 0.5039, 0.9656], ["O", 0.6364, 0.3097, 0.6362], ["O", 0.895, 0.0321, 0.791], ["Ga", 0.8824, 0.801, 0.7104], ["O", 0.6877, 0.3516, 0.9642], ["O", 0.3646, 0.4159, 0.9113], ["O", 0.1648, 0.1096, 0.6868], ["N", 0.6794, 0.1509, 0.6948], ["N", 0.4966, 0.9824, 0.638], ["Ga", 0.218, 0.999, 0.6618], ["Ga", 0.6748, 0.4724, 0.6997], ["N", 0.1766, 0.9293, 0.7729], ["Ga", 0.0051, 0.1237, 0.9376], ["O", 0.5072, 0.4684, 0.6361], ["O", 0.153, 0.1556, 0.7605], ["Ga", 0.4825, 0.0821, 0.7116], ["Si", 0.2372, 0.3955, 0.8276], ["Si", 0.768, 0.4922, 0.9418], ["O", 0.8288, 0.1667, 0.6373], ["Ga", 0.2886, 0.5295, 0.8897], ["O", 0.1725, 0.3933, 0.8605], ["Ga", 0.0017, 0.1112, 0.6696], ["Si", 0.9966, 0.791, 0.7743], ["N", 0.6688, 0.4129, 0.8076], ["Ga", 0.9631, 0.6401, 0.6599], ["O", 0.9959, 0.6515, 0.7603], ["Ga", 0.8661, 0.3283, 0.6999], ["O", 0.0226, 0.7777, 0.905], ["O", 0.4302, 0.9835, 0.8658], ["Ga", 0.3164, 0.2599, 0.7056], ["Ga", 0.67, 0.4602, 0.8785], ["O", 0.5187, 0.0444, 0.9668], ["O", 0.212, 0.5221, 0.8131], ["Ga", 0.8118, 0.1476, 0.879], ["O", 0.1304, 0.3047, 0.9612], ["Ga", 0.2964, 0.8506, 0.775], ["Si", 0.5172, 0.5218, 0.9293], ["Ga", 0.0188, 0.6214, 0.8898], ["O", 0.399, 0.43, 0.8248], ["Ga", 0.1694, 0.5148, 0.6536], ["O", 0.8294, 0.6779, 0.6381], ["O", 0.0306, 0.3015, 0.7626], ["Ga", 0.5196, 0.8874, 0.8812], ["Ga", 0.3856, 0.8271, 0.6643], ["N", 0.9823, 0.9723, 0.9609], ["Ga", 0.6009, 0.3506, 0.7694], ["O", 0.0046, 0.2636, 0.692], ["O", 0.3302, 0.1614, 0.9621], ["N", 0.0227, 0.7636, 0.6937], ["N", 0.3229, 0.427, 0.7174], ["Si", 0.6587, 0.1007, 0.7634], ["Ga", 0.7324, 0.7634, 0.6622], ["N", 0.1826, 0.8349, 0.9594], ["O", 0.4876, 0.9917, 0.7497], ["Ga", 0.5184, 0.5716, 0.7267], ["O", 0.3933, 0.1171, 0.9118], ["O", 0.2633, 0.7304, 0.7428], ["Ga", 0.7385, 0.0022, 0.8203], ["O", 0.9246, 0.7553, 0.8064], ["N", 0.6761, 0.1106, 0.7996], ["N", 0.8913, 0.1877, 0.9162], ["O", 0.8547, 0.5226, 0.8609], ["O", 0.3654, 0.1508, 0.7325], ["Ga", 0.734, 0.8472, 0.7703], ["Ga", 0.6156, 0.7406, 0.8485], ["Ga", 0.3057, 0.7071, 0.8349], ["O", 0.6568, 0.8442, 0.9654], ["O", 0.2301, 0.654, 0.6842], ["N", 0.8455, 0.9386, 0.6882], ["O", 0.1234, 0.2421, 0.8128], ["Ga", 0.9892, 0.3816, 0.9313], ["O", 0.6652, 0.8079, 0.8095], ["Ga", 0.9773, 0.464, 0.7648], ["O", 0.8182, 0.1731, 0.9669], ["Ga", 0.6569, 0.1388, 0.6529], ["Si", 0.4863, 0.3132, 0.6475], ["N", 0.3618, 0.6913, 0.9629], ["Ga", 0.1915, 0.6659, 0.946], ["Ga", 0.9969, 0.8206, 0.9425], ["N", 0.1467, 0.5537, 0.9105], ["O", 0.6481, 0.8169, 0.6355], ["O", 0.5179, 0.8486, 0.6966], ["N", 0.6795, 0.6475, 0.6967], ["Ga", 0.6897, 0.1, 0.9356], ["O", 0.8681, 0.2763, 0.8473], ["N", 0.8477, 0.6483, 0.9614], ["Ga", 0.7147, 0.9901, 0.7037], ["O", 0.125, 0.6444, 0.8526], ["O", 0.1613, 0.8365, 0.6372], ["Ga", 0.1112, 0.6733, 0.7142], ["O", 0.4101, 0.2104, 0.7865], ["Si", 0.4965, 0.1365, 0.8826], ["Ga", 0.1338, 0.3822, 0.724], ["O", 0.3818, 0.835, 0.8062], ["N", 0.5241, 0.28, 0.8623], ["O", 0.0111, 0.0097, 0.637], ["N", 0.5324, 0.9181, 0.9215], ["N", 0.4266, 0.6928, 0.8642], ["O", 0.3384, 0.6678, 0.6354], ["N", 0.0155, 0.4696, 0.7249], ["Ga", 0.355, 0.0029, 0.9459], ["O", 0.7395, 0.0257, 0.7456]]}, "definitions": "The barrier for holes is the channel's valence edge less the insulator's, and that for electrons is the insulator's conduction edge less the channel's. By our own rule, the glass's valence edge passes over one filled level for every 20 anions, which in oxides usually puts it 0.2 to 0.7 eV under the highest, and with nitrogen can put it further. Its conduction edge passes over up to as many empty levels that are spread over fewer than ten atoms.", "run_times": ["r²SCAN and HSE06 on the channel's crystal (8 atoms): 8 s on 16 vCPUs (Intel Xeon).", "melt, quench and vibrations of the glass with PET-MAD, 6 runs (127 atoms): 2,746 to 3,170 s each on 4 vCPUs (AMD EPYC).", "r²SCAN relaxation of the glass in the DFT code, 6 runs (127 atoms): 212 to 664 s each on 16 vCPUs (Intel Xeon).", "levels of the glass in the DFT code, once with HSE06 and twice with dielectric-dependent PBE0, 6 runs (127 atoms): 625 to 911 s each on 16 vCPUs (Intel Xeon).", "melt and quench of the insulator on the channel with PET-MAD, 10 runs (298 atoms): 1,066 to 2,750 s each on 16 vCPUs (AMD EPYC, Intel Xeon).", "r²SCAN relaxation of the stack in the DFT code, 10 runs (394 atoms): 222 to 435 s each on 16 vCPUs (Intel Xeon)."]}